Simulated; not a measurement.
{"formula": "Cs2BiWO4(PO4)", "space_group": "Ibca", "property": "spin–orbit splittings at the band edges", "method": {"name": "r²SCAN with spin–orbit coupling", "program": "dft", "known_error": "In our tests on 11 semiconductors with no atom heavier than tellurium, r²SCAN's split-off energies were typically 5% under the measured ones (in Carrier and Wei, arXiv:cond-mat/0403409), while its gaps are usually too narrow, and its spin splittings have had only one test against measurement (Sakano et al., arXiv:1205.3005)."}, "notes": ["The bands, and so the gap, were made self-consistent with spin–orbit coupling, with no atom moved.", "The crystal has an inversion, which with time reversal keeps every level twofold, so no band's spins are split.", "Coordinates of k are in the reciprocal axes of the conventional cell.", "The remaining notes are on the crystal's structure and ground state.", "With spin–orbit coupling a gap in r²SCAN is usually too narrow, so it needn't be nearer the real one than the gap without."], "caution": "The crystal's structure or ground state is in some doubt; see the notes after the results.", "structure": {"cell": {"a": 7.176, "b": 12.645, "c": 21.461}, "sites": [["Cs", "16f", 0.0309, 0.0852, 0.1592], ["Bi", "8d", 0.25, 0.335, 0], ["W", "8e", 0, 0.25, 0.3439], ["P", "8d", 0.25, 0.0736, 0], ["O", "16f", 0.0613, 0.1415, 0.7962], ["O", "16f", 0.0816, 0.1492, 0.0082], ["O", "16f", 0.199, 0.2162, 0.3906], ["O", "16f", 0.228, 0.0008, 0.5565]], "relaxed_in": "r²SCAN", "starting_structure": "a measured one from the Crystallography Open Database"}, "values": {"r²SCAN_gap_without_the_coupling_eV": 4.4, "r²SCAN_gap_with_the_coupling_eV": 3.85, "valence_top_at": "near k = (0.46, 0.04, 0.08)", "conduction_bottom_at": "Γ", "valence_spin_splitting_meV": 0, "valence_spin_splitting_coefficient_α_eV_Å": 0, "conduction_spin_splitting_meV": 0, "conduction_spin_splitting_coefficient_α_eV_Å": 0}, "ground_state": {"method": "r²SCAN", "program": "dft", "energy_above_hull_meV_per_atom": 0, "magnetic_order": "none"}, "notes_on_the_results": {"notes": ["Without the coupling, neither edge is a threefold level that lies clear of the other bands, so no split-off energy is given.", "The remaining notes are on the crystal's structure and ground state.", "The ground state's band edges weren't searched for again with spin–orbit coupling, so its gap with that may be too wide.", "Without spin–orbit coupling, a wide gap in r²SCAN of an oxide of Bi is typically within about 10% of the measured edge of absorption."]}, "run_times": {"this_property": ["r²SCAN+SOC single point with band energies (52 atoms, 16 k-points, with a search for the band edges over many further k-points): 76 s on 16 vCPUs (AMD EPYC)."]}}